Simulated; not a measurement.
{"film": "amorphous In–Ga–Zn oxide (In:Ga:Zn = 2:1:1)", "defect": "one added H", "method": "Plane-wave PAW DFT in VASP 6.6.1, with the potentials In_d, Ga_d_GW, Zn, O and H, at 450 eV, in a periodic amorphous cell of about 72 metal atoms, made self-consistent at the one k-point (¼, ¼, ¼). Each run begins with a rough one in PBEsol, which in a charged cell gives a BRMIX warning, as it starts from neutral atoms. Every run is a single point at a structure that r²SCAN relaxed in our DFT code, in a cell that a learned potential had quenched. A defect's structure is a minimum from a search about one site. It needn't be the lowest there, nor its charge the stable one. The cell has one defect for about 100 O, and a uniform background cancels any charge. Its O are matched to the perfect film's by the least movement, which also names any vacant site, and a distance from the defect is from the nearest of that site and its H. The O K edge is the absorption of X-rays by one O's 1s electron, in the dipole approximation, as the mean of three polarisations. The cell is made self-consistent, without spin, with a whole 1s electron or half of one taken from that O and from the cell, in the meta-GGA r²SCAN or LAK. With that density held, the empty levels are found at four special k-points. A line's energy is its level, plus the cost in total energy of the whole hole in the same functional, plus one constant for each method, which puts crystalline ZnO's highest peak at 537.6 eV, the median of seven published spectra, which span 1.1 eV. Lines are Gaussians, 1 eV wide at half height, and there are no vibrations or excitations of a second electron. Everything is for 528 to 548 eV. The edge is where the cross-section first reaches 0.25 Mb, the mean energy is weighted by it, and a peak is a maximum that stands out by 3% of the highest. An initial-state shift is the depth of r²SCAN's 1s level with no hole, less the mean in the perfect cell. For that, the levels of the half of the atoms that lie furthest from the defect are aligned with the perfect cell's. The O is the hydroxyl's, or at a vacancy the one within 4 Å whose level the vacancy changes most, up or down. It's compared with the O at the same site of the perfect film. A film's spectrum would be the mean over all its O. The initial-state shifts aren't corrected for the charged defect's periodic images or background. In, Ga and Zn count as bonded to O within 2.65, 2.35 and 2.5 Å, and to H within 2.45, 2.2 and 2.25, and H to O within 1.3.", "film's_making": "The film is modelled by 8 cubic, periodic and stoichiometric cells of 171 atoms, with no surface and no hydrogen of their own. A learned potential cooled each from a melt, at 10 K/ps from 1,900 to 700 K, at no pressure. r²SCAN relaxed the cells to zero pressure, though a cube keeps a shear stress of about 1 GPa, and aged them: it put a vacancy (neutral, and +2) or a proton at each O, or a hydride beside each metal atom, relaxed, undid that and relaxed again, and kept any form that was over 0.04 eV lower with no O–O or metal–metal bond. A wider search can still find lower ones. A sputtered or ALD film isn't made so, and its structure may differ.", "known_errors": "At three sites in r²SCAN with a whole hole, a 3×3×3 mesh in place of the four k-points changed the cross-section by 1% on average, and moved the edge and peaks by at most 0.1 eV, though a faint peak can come or go. No larger cell was tried, and no second code has repeated a spectrum.", "lab_check": "Six measured peaks of crystalline β-Ga₂O₃, In₂O₃ and Mg(OH)₂ were compared with our nearest ones. On the scale that we had fixed beforehand, from the highest peaks of ZnO and MgO, r²SCAN's with a whole hole were 1.0 eV off on average, or 30% of the peaks' spacing, which misses our bar of 15%. That matched different peaks of MgO, so after seeing the spectra we set the scale here on ZnO alone. On it the miss is 0.5 eV (15%) with a whole hole in either functional, which is no fresh test. Half a hole does as well on the oxides, but gives no separate first peak in the hydroxide. The heights weren't checked, and we found no measured spectrum of a film like these or of a defect.", "series": "O K edges: added H atoms in amorphous In–Ga–Zn oxide (In:Ga:Zn = 2:1:1)", "cell": {"name": "cell 5, site 170", "atoms_with_no_defect": "In36 Ga18 Zn18 O99", "side_Å": 13.19, "film's_density_g/cm³": 6.1}, "charge": "+1", "hydrogen_is": "a hydroxyl", "atoms_within_4_Å_of_the_defect_or_described_below,_by_their_numbers_in_this_cell,_xyz_in_Å": "H 171: 0.00 0.00 0.00; O 143: 0.58 -0.74 0.30; O 170: -0.42 1.81 -0.29; Ga 52: 1.51 0.11 1.83; O 122: -0.02 0.96 2.42; In 20: 1.54 -1.26 -1.76; In 7: -0.76 -2.65 0.16; O 128: -2.40 -1.37 0.48; O 104: -0.36 -2.17 -1.82; O 87: 2.34 1.48 0.84; Ga 53: 1.16 2.67 0.07; O 140: 1.78 0.75 -2.21; Zn 59: -1.12 2.28 1.50; O 123: -1.15 0.95 -3.00; In 15: -1.85 2.44 -1.64; O 136: 2.39 -1.54 2.17; Ga 38: -3.58 -0.27 -0.39; O 151: -3.34 1.54 -0.42; O 145: 3.42 -1.48 -0.81; Ga 40: 0.60 0.97 -3.65; O 155: 1.00 -3.66 0.85", "O": "atom 143", "is": "a hydroxyl's O", "neighbours_(and_how_many_O_each_metal_has)": "Ga at 1.98 Å (5 O), In at 2.32 Å (5 O), In at 2.34 Å (5 O); H at 0.986 Å", "from_the_defect_Å": 0.99, "in_the_perfect_film": "Ga at 1.81 Å (4 O), In at 2.11 Å (5 O), In at 2.13 Å (5 O)", "moved_from_there_Å": 0.39, "initial-state_shift_in_r²SCAN_eV": 0.8, "of_which_the_change_from_the_perfect_film_eV": 1.33, "absorption_in_the_perfect_film": {"cross-section_in_Mb_at_every_0.5_eV_from_528_eV": {"r²SCAN, whole hole": "0.00 0.00 0.00 0.00 0.01 0.03 0.08 0.18 0.31 0.59 0.86 0.78 0.63 0.56 0.48 0.45 0.52 0.62 0.71 0.89 1.02 0.96 0.95 0.97 0.86 0.68 0.50 0.36 0.32 0.33 0.35 0.36 0.34 0.31 0.33 0.34 0.33 0.33 0.34 0.36 0.36", "r²SCAN, half a hole": "0.00 0.00 0.00 0.01 0.03 0.07 0.13 0.20 0.34 0.60 0.80 0.76 0.65 0.57 0.49 0.46 0.51 0.57 0.68 0.91 1.13 1.13 1.11 1.18 1.19 1.00 0.68 0.51 0.45 0.44 0.45 0.43 0.39 0.40 0.41 0.39 0.38 0.39 0.41 0.41 0.40", "LAK, whole hole": "0.00 0.00 0.00 0.00 0.01 0.03 0.09 0.19 0.33 0.64 0.86 0.73 0.60 0.55 0.48 0.44 0.52 0.61 0.69 0.89 1.01 0.93 0.92 0.91 0.76 0.61 0.47 0.35 0.32 0.33 0.35 0.36 0.34 0.31 0.32 0.33 0.32 0.32 0.33 0.35 0.36"}, "peaks_in_eV_(and_Mb)": {"r²SCAN, whole hole": "533.1 (0.88), 538.0 (1.02), 539.4 (0.98), 543.5 (0.36)", "r²SCAN, half a hole": "533.1 (0.81), 538.2 (1.16), 539.8 (1.20)", "LAK, whole hole": "533.0 (0.86), 538.0 (1.01), 543.4 (0.36)"}, "edge_eV": {"r²SCAN, whole hole": 531.8, "r²SCAN, half a hole": 531.75, "LAK, whole hole": 531.76}, "mean_energy_eV": {"r²SCAN, whole hole": 538.72, "r²SCAN, half a hole": 539.02, "LAK, whole hole": 538.67}}, "absorption_with_the_defect": {"cross-section_in_Mb_at_every_0.5_eV_from_528_eV": {"r²SCAN, whole hole": "0.00 0.00 0.00 0.00 0.00 0.00 0.00 0.00 0.01 0.04 0.12 0.25 0.43 0.65 0.69 0.67 0.87 1.20 1.20 0.92 0.80 0.74 0.84 1.19 1.49 1.36 1.02 0.79 0.60 0.44 0.34 0.30 0.31 0.32 0.31 0.30 0.32 0.36 0.34 0.31 0.30", "r²SCAN, half a hole": "0.00 0.00 0.00 0.00 0.00 0.00 0.00 0.01 0.04 0.09 0.16 0.26 0.45 0.62 0.59 0.51 0.48 0.56 0.70 0.80 0.76 0.72 0.87 1.22 1.64 1.82 1.63 1.34 1.08 0.76 0.54 0.46 0.45 0.43 0.39 0.38 0.43 0.44 0.40 0.38 0.38", "LAK, whole hole": "0.00 0.00 0.00 0.00 0.00 0.00 0.00 0.00 0.01 0.04 0.11 0.24 0.42 0.65 0.71 0.72 0.99 1.26 1.10 0.80 0.73 0.70 0.78 1.06 1.39 1.35 1.06 0.82 0.62 0.46 0.36 0.31 0.30 0.32 0.32 0.30 0.31 0.34 0.33 0.30 0.29"}, "peaks_in_eV_(and_Mb)": {"r²SCAN, whole hole": "534.8 (0.70), 536.7 (1.26), 540.1 (1.51), 546.6 (0.36)", "r²SCAN, half a hole": "534.6 (0.63), 537.6 (0.81), 540.4 (1.82), 546.2 (0.45)", "LAK, whole hole": "536.6 (1.27), 540.2 (1.43), 546.6 (0.34)"}, "edge_eV": {"r²SCAN, whole hole": 533.49, "r²SCAN, half a hole": 533.46, "LAK, whole hole": 533.55}, "mean_energy_eV": {"r²SCAN, whole hole": 539.5, "r²SCAN, half a hole": 540.23, "LAK, whole hole": 539.5}}, "change_from_the_perfect_film_eV": {"edge": {"r²SCAN, whole hole": 1.69, "r²SCAN, half a hole": 1.71, "LAK, whole hole": 1.79}, "mean energy": {"r²SCAN, whole hole": 0.78, "r²SCAN, half a hole": 1.21, "LAK, whole hole": 0.83}}, "run_times": ["r²SCAN ground state, with core levels and field gradients, in VASP, 2 runs (171 to 172 atoms): 537 to 950 s each on 16 vCPUs (AMD EPYC, Intel Xeon).", "r²SCAN single point with a core hole, and its absorption at that density, in VASP, 2 runs (171 to 172 atoms): 1,963 to 2,880 s each on 16 vCPUs (AMD EPYC, Intel Xeon).", "r²SCAN single point with half a core hole, and its absorption at that density, in VASP, 2 runs (171 to 172 atoms): 2,569 to 2,661 s each on 16 vCPUs (AMD EPYC).", "LAK single point with a core hole, and its absorption at that density, in VASP, 2 runs (171 to 172 atoms): 3,284 to 4,066 s each on 16 vCPUs (AMD EPYC, Intel Xeon).", "LAK ground state, with core levels and field gradients, in VASP, 2 runs (171 to 172 atoms): 784 to 1,170 s each on 16 vCPUs (AMD EPYC, Intel Xeon)."]}